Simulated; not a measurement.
{"formula": "Cs2CoSiO4", "space_group": "Cmc2_1", "property": "orbital make-up of the electronic states", "method": {"name": "r²SCAN+U (U = 2.3 eV on Co), with Löwdin's projections of the states", "program": "our DFT code", "known_error": "In our tests on eleven compounds of Cr to Ni, VASP's U, which acts on other orbitals than our DFT code's, gave the d states 1 to 9 points more of the valence edge, in one made the lowest empty state another band's, and moved the d states' centre up by up to 0.4 eV and the anion's p down by up to 0.6 in the five where those were compared, while another choice of orbitals often changes a share by 10 to 60% of itself."}, "notes": ["Our DFT code projects the states on free atoms' orbitals, made orthogonal by Löwdin's method, and our own script averages over energy, so counts and shares are approximate.", "A shell's centre is the mean energy of the middle 80% of its filled states, over all its element's atoms, and its marks are the means around their 10% and 90% points. Its count includes its share of the bonds, so a formally empty shell has one too.", "What a shell has below the lowest energy that is counted, as in the 2s bands of N, O and F, is left out, so its count can be short.", "Energies are from the valence-band top, and states are counted down to −12 eV, or −17 for Cs 5p. A shell may have gaps between its marks, so its centre is a mean and needn't be a level. Weight in a distant band can pull a mark far out, and the centre too.", "The U lowers the filled states of the shell that it acts on and raises the empty ones, so these figures depend on its size.", "The shares of the highest filled and the lowest empty state are means over any states that are degenerate with them. Those within 0.3 eV can differ, since a flatter band nearby can outweigh that state.", "The rest of the states lies in shells that aren't named, such as most elements' outer s, or in no orbital, as between the atoms. At the lowest empty state it is so large that the named shells are a poor description. Most metals' empty p shells aren't projected on, so their neighbours' counts and shares take in part of that weight.", "The empty d shell of Cs isn't projected on, so the other atoms' shares take in part of that weight.", "These states are calculated without spin–orbit coupling, which would split Cs 5p.", "The remaining notes are on the crystal's structure and ground state.", "In our tests on oxides, the gap in r²SCAN with a U missed measured ones by 0.5 eV on average, and was about as often too wide as too narrow.", "r²SCAN+U can choose the wrong magnetic order, or give one to a crystal that really has none."], "caution": "The crystal's structure or ground state is in some doubt; see the notes after the results.", "values": {"filled_shells": {"Cs 5p": {"electrons_per_atom": 5.9, "centre_eV": -7.68, "lower_mark_eV": -8.2, "upper_mark_eV": -6.7}, "Co 3d": {"electrons_per_atom": 7.2, "centre_eV": -2.55, "lower_mark_eV": -5.2, "upper_mark_eV": -0.2}, "Si 3p": {"electrons_per_atom": 0.9, "centre_eV": -4.25, "lower_mark_eV": -6.3, "upper_mark_eV": -2.3}, "O 2p": {"electrons_per_atom": 5.2, "centre_eV": -2.77, "lower_mark_eV": -5.6, "upper_mark_eV": -0.8}}, "shares_within_0.3_eV_of_the_valence_band_top_percent": {"Co 3d": 59, "O 2p": 38, "the rest": 2}, "shares_within_0.3_eV_of_the_conduction_band_bottom_percent": {"Co 3d": 80, "O 2p": 8, "Si 3p": 1, "the rest": 11}, "shares_of_the_highest_filled_state_percent": {"Co 3d": 52, "O 2p": 47, "the rest": 2}, "shares_of_the_lowest_empty_state_percent": {"Co 3d": 36, "O 2p": 4, "Si 3p": 2, "the rest": 59}}, "structure": {"cell": {"a": 5.84, "b": 12.488, "c": 8.148}, "sites": [["Cs", "4a", 0, 0.0742, 0], ["Cs", "4a", 0, 0.4068, 0.8536], ["Co", "4a", 0, 0.2069, 0.5788], ["Si", "4a", 0, 0.3025, 0.2929], ["O", "4a", 0, 0.1731, 0.3347], ["O", "4a", 0, 0.3554, 0.479], ["O", "8b", 0.2277, 0.3408, 0.1925]], "relaxed_in": "r²SCAN+U (U = 2.3 eV on Co)", "starting_structure": "a measured one from the Crystallography Open Database"}, "ground_state": {"method": "r²SCAN+U", "program": "our DFT code", "energy_above_hull_meV_per_atom": 0, "magnetic_order": "antiferromagnetic"}, "notes_on_the_results": {"notes": ["The highest energy at which Cs 5p holds most of the states is −7.04 eV, and the next band begins 0.30 eV above that.", "The remaining notes are on the crystal's structure and ground state.", "The electrons with a U may settle in several states, and this is the lowest that a search found in this cell."]}, "run_times": {"this_property": ["Our DFT code, r²SCAN+U single point with density of states (32 atoms, 36 k-points, 336-point k-mesh for the density of states, spin-polarised): 3.5 min on 16 vCPUs (AMD EPYC)."]}}